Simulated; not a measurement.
{"formula": "SrYNi2As2", "space_group": "P-3m1", "property": "relaxed structure and formation energy", "method": {"name": "r²SCAN", "program": "dft", "known_error": "On compounds other than oxides and halides in our tests, it missed measured formation enthalpies by 0.06 eV per atom and volumes by 1.6% on average. Its competing phases and elements may have used any of our builds. Put on one zero, their energies agreed within 0.13 meV per atom in nine of ten, but about one magnetic run in fifty ended in another state."}, "notes": ["A learned potential took the relaxation's first steps, and DFT finished it. No distortion of lower symmetry was looked for, except any that an order of spins or orbitals brings, so the crystal may be unstable against one.", "The hull is built from a list of measured and predicted phases of these elements, in the same method. Most of those were relaxed by a learned potential and then loosely by DFT, which in a few left the potential's cell as it was.", "In our tests the cohesive energies of 22 transition metals missed by 0.4 eV per atom on average, and a compound carries its elements' errors in proportion.", "The states at the Fermi level are averaged over about 0.1 eV.", "Our list of phases has no other structure of this formula, so none was compared."], "structure": {"cell": {"a": 4.049, "c": 8.356}, "sites": [["Sr", "1a", 0, 0, 0], ["Y", "1b", 0, 0, 0.5], ["Ni", "2d", "1/3", "2/3", 0.2756], ["As", "2d", "1/3", "2/3", 0.7331]], "relaxed_in": "r²SCAN", "before_relaxation": {"source": "a calculated one from the Alexandria database", "space_group": "P-3m1", "cell": {"a": 4.083, "c": 8.379}, "sites": [["Sr", "1a", 0, 0, 0], ["Y", "1b", 0, 0, 0.5], ["Ni", "2d", "1/3", "2/3", 0.2755], ["As", "2d", "1/3", "2/3", 0.732]]}}, "values": {"formation_energy_eV_per_atom": -1.038, "energy_above_hull_meV_per_atom": 9, "cohesive_energy_eV_per_atom": 4.53, "band_gap_eV": 0.0, "states_at_fermi_level_per_eV_per_atom": 0.28, "unenhanced_sommerfeld_coefficient_mJ_per_K2_per_mol_of_atoms": 0.66, "density_g_per_cm3": 6.21, "volume_Å3_per_atom": 19.78, "magnetic_order": "none", "dimensions_of_bonding": 3, "is_polar": false, "nearest_neighbours_Å": {"Ni–As": 2.34, "Y–Ni": 3.0, "Sr–As": 3.23}, "neighbours": {"Sr": "6 As at 3.23 Å [SrAs₆ octahedron, angles 78 to 102°]", "Y": "6 Ni at 3.00 Å and 6 As at 3.04 Å [YAs₆ octahedron, angles 83 to 97°]", "Ni": "3 As at 2.34 Å and 3 Y at 3.00 Å [NiAs₃ trigonal plane]", "As": "3 Ni at 2.34 Å, 3 Y at 3.04 Å and 3 Sr at 3.23 Å"}, "shortest_distances_of_other_pairs_Å": {"Sr–Ni": 3.28}, "lowest_mixture_of_other_formulas": [{"formula": "YAs", "space_group": "Fm-3m", "share_of_atoms": 0.333, "formation_energy_eV_per_atom": -1.816, "structure_is_from": "the Materials Project"}, {"formula": "Sr4As3", "space_group": "Pbam", "share_of_atoms": 0.259, "formation_energy_eV_per_atom": -1.353, "structure_is_from": "the Materials Project"}, {"formula": "Ni", "share_of_atoms": 0.241}, {"formula": "SrNi5As3", "space_group": "Cmcm", "share_of_atoms": 0.167, "formation_energy_eV_per_atom": -0.551, "structure_is_from": "the Materials Project"}], "energy_above_that_mixture_meV_per_atom": 9}, "notes_on_the_results": {"notes": ["Through its 6 As, Sr shares faces with 2 Y, edges with 6 Sr and 6 Ni, and corners with 12 Y and 6 Ni. Through its 6 As, Y shares faces with 2 Sr, edges with 6 Y and 6 Ni, and corners with 12 Sr and 6 Ni. Through its 3 As, Ni shares edges with 3 Sr and 3 Y, and corners with 3 Sr, 3 Y and 6 Ni (Ni–As–Ni 120°).", "The formation energy is relative to fcc Sr (ferromagnetic in r²SCAN, unlike the real metal; the moments lower that metal by about 8 meV per Sr atom), hcp Y (ferromagnetic in r²SCAN, unlike the real metal; the moments lower that metal by about 40 meV per Y atom), ferromagnetic fcc Ni and black As (not its usual form).", "No lower state came from starting with parallel spins."]}, "run_times": {"relaxation_and_ground_state": ["The learned potential PET-OMat, first guess at the structure, which DFT may not use (6 atoms): 7 s on 4 vCPUs (Intel Xeon).", "r²SCAN single point, 5 runs (6 atoms): from 7 s (108 k-points, spin-polarised) to 16 s (882 k-points) on 4 vCPUs (AMD EPYC), summing to 56 s.", "r²SCAN relaxation (6 atoms, 405 k-points, 5 steps): 13 s on 4 vCPUs (AMD EPYC).", "r²SCAN single point with band energies (6 atoms, 450 k-points, bands at 202 k-points): 22 s on 4 vCPUs (AMD EPYC).", "Together these used 6.5 vCPU-minutes."]}}